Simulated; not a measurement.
{"material": "amorphous Zn₃₀In₂₆Sn₂₃Ga₂₁ oxide", "family": "amorphous oxide semiconductors", "design": {"base": "In", "second": "Zn", "second_percent": 30, "third": "Ga", "third_percent": 21, "fourth": "Sn", "fourth_percent": 23}, "nominal_atomic_percent": {"Ga": 8.52, "In": 10.55, "O": 59.43, "Sn": 9.33, "Zn": 12.17}, "method": "One cell of this glass, which learned potentials quenched from the melt and DFT then relaxed. One cell's values scatter about the glass's. Springs kept the hot anions from pairing. So fast a quench leaves more disorder than a real glass has, and the composition may really crystallise or unmix. VASP then calculated the cells in r²SCAN+rVV10 at one k-point, without spin. A cell counts as relaxed if no force is over 0.15 eV/Å. A learned potential proposes how the ions follow a strain or a field, and directions in which it slides are pinned. That can leave one cell's modulus a fifth too high. The moduli are Voigt's averages, an upper bound. Neighbours are counted within 1.32 times the cation's usual distance to its three nearest anions, and their means are over the cations. The mean bond length averages each kind of bond's median. The formation energy is from the elements' crystals and molecules, whose runs had their own cutoff and k-meshes, with no correction. The electrons' responses are plain r²SCAN's. ε∞ is from our DFT code, by perturbation theory on a 3×3×3 mesh, with the cells as VASP had relaxed them. The ions' part of κ is VASP's, with Born charges from a finite field at one k-point. The spectrum is VASP's, of independent electrons on a 3×3×3 mesh, with the empty bands raised by HSE06's shift. Tauc's line is fitted where α is 30,000 to 200,000 per cm, and no gap is given where it ends well below the cells' lowest transitions. The index is at 633 nm, from our DFT code's ε∞, with that spectrum's dispersion.", "check_against_measurements": {"summary": "Against measurements on dense films and bulk glasses of oxides and oxynitrides, this method's mean error, and its root-mean-square error in a change, were: density 1% low and 5% (45 cases); Young's modulus 18% low and 21% (29 cases); index 1% high and 3% (34 cases); dielectric constant κ 3% low and 37% (76 cases); Tauc gap 13% low and 23% (31 cases, and 1 with no value). Over amorphous materials of all sorts, they were 1% high and 2% for 50 bond lengths, and 1% high and 13% for 53 coordination numbers. No formation energy or thermal conductivity was compared. Those cases had ε∞ from VASP's finite field at one k-point, so the index and κ with our DFT code's ε∞ haven't been compared with measurements.", "properties": {"density": {"bar": "met", "least_change_taken_as_resolved": "12%"}, "Young's modulus": {"bar": "missed, with an error in a change of 21% (23% among films), against a bar of 11% and 64% for predicting no change", "least_change_taken_as_resolved": "26%"}, "refractive index": {"bar": "missed, with an error in a change of 4.1% among films, against a bar of 3.5% and 19% for predicting no change", "least_change_taken_as_resolved": "7%"}, "dielectric constant κ": {"bar": "missed, with an error in a change of 37% (45% among films), against a bar of 15% and 90% for predicting no change", "least_change_taken_as_resolved": "57%"}, "mean bond length": {"bar": "missed, with an error in a change of 2.7% among films, against a bar of 2% and 22% for predicting no change", "least_change_taken_as_resolved": "4%"}, "mean coordination number": {"bar": "missed, with an error in a change of 13% (15% among films), against a bar of 10% and 69% for predicting no change", "least_change_taken_as_resolved": "17%"}}}, "atoms_in_the_cell": {"Ga": 9, "In": 11, "O": 60, "Sn": 9, "Zn": 12}, "density_g_per_cm3": 6.245, "youngs_modulus_gpa": 103.515, "mean_coordination": 5.073, "mean_bond_length_angstrom": 2.038, "formation_energy_ev_per_atom": -1.772, "static_dielectric_constant": 15.591, "refractive_index": 2.116, "bulk_modulus_gpa": 108.54, "shear_modulus_gpa": 38.595, "electronic_dielectric_constant": 4.245, "hse06_gap_between_levels_at_gamma_ev": 2.409, "failures": [], "structure_from_the_learned_potential": {"cubic_cell_side_angstrom": 10.8, "positions_angstrom": {"Ga": [[2.176, 7.107, 0.173], [8.261, 5.259, 0.262], [5.413, 0.109, 10.751], [4.169, 3.822, 9.718], [6.746, 4.442, 8.2], [10.352, 1.708, 10.098], [8.696, 1.543, 4.395], [10.453, 5.894, 6.023], [5.772, 1.31, 7.815]], "In": [[7.154, 8.269, 1.388], [2.927, 9.403, 8.687], [8.923, 8.72, 4.323], [7.068, 6.038, 5.553], [9.097, 4.223, 3.199], [3.195, 2.797, 6.646], [5.529, 5.126, 1.922], [0.9, 4.366, 1.03], [1.005, 4.359, 8.657], [1.639, 10.631, 1.204], [5.246, 7.116, 9.793]], "O": [[6.565, 7.992, 8.36], [5.915, 6.256, 3.722], [2.721, 3.352, 0.033], [7.564, 2.978, 4.382], [8.069, 10.721, 3.69], [6.663, 6.367, 0.606], [6.437, 0.795, 1.373], [7.454, 4.017, 1.748], [2.06, 9.36, 5.004], [4.686, 10.268, 8.024], [6.635, 0.936, 9.595], [10.514, 4.349, 7.052], [7.143, 2.786, 7.441], [0.032, 7.544, 4.595], [1.246, 5.766, 10.235], [8.971, 1.366, 0.511], [2.394, 8.932, 10.615], [9.016, 5.459, 4.886], [3.702, 0.684, 0.258], [5.549, 9.07, 10.771], [4.9, 1.734, 6.151], [10.041, 7.355, 7.146], [1.27, 9.993, 7.607], [7.797, 3.891, 9.874], [8.675, 9.437, 0.704], [9.726, 5.242, 1.444], [4.443, 1.196, 3.257], [3.019, 7.021, 3.661], [0.966, 0.593, 10.227], [10.727, 3.458, 10.197], [9.635, 1.539, 6.019], [4.335, 2.261, 8.688], [1.022, 7.281, 1.655], [3.949, 6.761, 0.713], [5.627, 8.918, 2.625], [3.041, 4.545, 8.229], [4.772, 7.403, 6.108], [9.981, 9.776, 5.812], [3.065, 4.587, 5.567], [1.841, 1.766, 2.05], [9.029, 6.801, 10.236], [0.97, 4.315, 3.116], [7.365, 8.149, 5.663], [8.961, 9.431, 8.648], [5.394, 5.112, 9.254], [9.913, 2.233, 3.207], [7.02, 0.031, 6.879], [1.578, 6.651, 6.584], [8.605, 7.569, 2.688], [9.404, 1.396, 8.555], [0.139, 9.862, 2.548], [1.584, 2.252, 7.949], [5.646, 4.819, 6.526], [2.909, 9.571, 2.511], [3.555, 7.384, 8.516], [5.258, 3.214, 0.494], [3.922, 4.101, 2.65], [2.009, 1.579, 5.181], [7.961, 5.704, 7.584], [4.978, 9.746, 4.993]], "Sn": [[3.531, 6.011, 6.922], [8.53, 7.451, 8.437], [4.75, 7.885, 4.123], [3.752, 2.305, 1.715], [1.454, 8.373, 3.312], [8.977, 10.788, 7.201], [5.86, 9.131, 6.769], [0.77, 8.532, 6.323], [7.186, 2.444, 0.416]], "Zn": [[9.938, 7.345, 1.249], [2.642, 5.065, 3.761], [0.892, 0.965, 6.634], [4.079, 8.716, 1.276], [8.216, 10.565, 10.062], [1.016, 2.381, 3.693], [2.528, 1.656, 9.61], [6.114, 3.082, 5.566], [9.282, 10.794, 1.999], [9.106, 3.036, 7.316], [6.021, 0.083, 3.245], [3.305, 0.161, 4.492]]}}, "structure_relaxed_by_dft": {"cubic_cell_side_angstrom": 10.774, "positions_angstrom": {"Ga": [[2.179, 7.086, 0.175], [8.257, 5.242, 0.246], [5.403, 0.109, 10.718], [4.146, 3.815, 9.697], [6.719, 4.423, 8.176], [10.325, 1.707, 10.062], [8.652, 1.544, 4.384], [10.446, 5.886, 5.968], [5.747, 1.293, 7.784]], "In": [[7.153, 8.254, 1.393], [2.93, 9.385, 8.678], [8.914, 8.696, 4.309], [7.052, 6.011, 5.524], [9.091, 4.217, 3.175], [3.165, 2.789, 6.638], [5.51, 5.132, 1.908], [0.901, 4.343, 1.032], [0.989, 4.368, 8.622], [1.645, 10.604, 1.217], [5.247, 7.103, 9.773]], "O": [[6.554, 7.975, 8.333], [5.894, 6.249, 3.707], [2.701, 3.344, 0.046], [7.53, 2.991, 4.361], [8.041, 10.682, 3.69], [6.664, 6.358, 0.597], [6.423, 0.791, 1.375], [7.436, 4.005, 1.738], [2.081, 9.327, 5.018], [4.684, 10.243, 8.001], [6.627, 0.941, 9.565], [10.494, 4.341, 7.007], [7.107, 2.77, 7.396], [0.043, 7.507, 4.595], [1.244, 5.75, 10.206], [8.946, 1.369, 0.508], [2.402, 8.918, 10.608], [8.991, 5.439, 4.86], [3.684, 0.677, 0.258], [5.552, 9.044, 10.738], [4.855, 1.71, 6.116], [10.026, 7.331, 7.127], [1.268, 9.974, 7.614], [7.777, 3.87, 9.829], [8.697, 9.406, 0.719], [9.719, 5.23, 1.428], [4.44, 1.209, 3.255], [3.001, 6.993, 3.659], [0.953, 0.572, 10.214], [10.687, 3.464, 10.167], [9.615, 1.545, 5.992], [4.312, 2.248, 8.663], [1.024, 7.267, 1.659], [3.955, 6.732, 0.722], [5.627, 8.897, 2.62], [3.029, 4.538, 8.22], [4.754, 7.402, 6.089], [9.975, 9.753, 5.799], [3.034, 4.568, 5.559], [1.828, 1.767, 2.049], [9.021, 6.788, 10.192], [0.92, 4.296, 3.129], [7.364, 8.123, 5.656], [8.939, 9.409, 8.616], [5.378, 5.106, 9.239], [9.871, 2.196, 3.164], [7.001, 0.03, 6.839], [1.597, 6.634, 6.588], [8.595, 7.528, 2.687], [9.373, 1.399, 8.522], [0.145, 9.839, 2.581], [1.553, 2.253, 7.944], [5.597, 4.816, 6.508], [2.917, 9.543, 2.522], [3.557, 7.372, 8.503], [5.241, 3.195, 0.489], [3.9, 4.105, 2.636], [1.993, 1.572, 5.184], [7.934, 5.685, 7.551], [4.98, 9.74, 4.977]], "Sn": [[3.544, 5.987, 6.906], [8.513, 7.433, 8.399], [4.723, 7.877, 4.106], [3.744, 2.302, 1.721], [1.456, 8.354, 3.319], [8.949, 10.767, 7.173], [5.854, 9.103, 6.745], [0.783, 8.508, 6.329], [7.168, 2.438, 0.408]], "Zn": [[9.92, 7.358, 1.224], [2.609, 5.045, 3.76], [0.864, 0.962, 6.631], [4.077, 8.703, 1.269], [8.209, 10.524, 10.046], [0.993, 2.351, 3.7], [2.506, 1.646, 9.591], [6.069, 3.067, 5.537], [9.278, 0.033, 2.006], [9.082, 3.043, 7.287], [6.009, 0.077, 3.258], [3.331, 0.192, 4.543]]}}, "run_times": ["r²SCAN response to a field in our DFT code, 4 runs (99 to 103 atoms): 27 to 38 s each on one H100."]}